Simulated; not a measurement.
{"formula": "Lu3Mg2VS8", "space_group": "R-3m", "property": "refractive index and optical absorption", "method": {"name": "r²SCAN by independent particles, moved to HSE06's gap, without excitons, local fields, phonons or spin–orbit coupling", "program": "dft", "known_error": "We have no test on magnets, and in our tests on 54 other crystals with direct gaps over 1.2 eV, it missed the refractive index measured below the gap by 3% on average."}, "notes": ["HSE06 can open a false gap in a magnetic chalcogenide, pnictide or intermetallic compound of V, Cr, Fe, Co or Ni that is really a metal, or make a real gap far too wide: in one of our tests three times the measured one.", "The onsets share the error of HSE06's gap. In our tests on 44 magnetic insulators of 3d metals, HSE06 missed the measured gap, mostly an edge of absorption, by 0.7 eV on average, and was usually too wide.", "The remaining notes are on the crystal's structure and ground state.", "r²SCAN can choose the wrong magnetic order, or give one to a crystal that really has none."], "caution": "Some of these results are doubtful; see the notes after them.", "structure": {"cell": {"a": 7.657, "c": 18.511}, "sites": [["Lu", "9d", 0.5, 0, 0.5], ["Mg", "6c", 0, 0, 0.375], ["V", "3a", 0, 0, 0], ["S", "6c", 0, 0, 0.2444], ["S", "18h", 0.1539, 0.8461, 0.0797]], "relaxed_in": "r²SCAN", "starting_structure": "a calculated one from the Alexandria database"}, "values": {"refractive_index_at_long_wavelengths": 2.28, "electronic_permittivity": 5.18, "refractive_index_at_589_nm": 2.42, "refractive_index_at_589_nm_by_polarisation": {"across c": 2.4, "along c": 2.48}, "birefringence_at_long_wavelengths": 0.071, "birefringence_at_589_nm": 0.157, "abbe_number": null, "onset_of_direct_absorption_at_1_per_μm_eV": 2.36, "onset_above_band_gap_eV": 0.21, "onset_of_direct_absorption_at_10_per_μm_eV": 4.1, "direct_absorption_at_589_nm_per_μm": 0, "efficiency_of_an_ideal_solar_cell_0.5_μm_thick_by_direct_absorption_percent": 14.7}, "ground_state": {"method": "r²SCAN", "program": "dft", "energy_above_hull_meV_per_atom": 39, "magnetic_order": "antiferromagnetic"}, "notes_on_the_results": {"notes": ["Every transition is moved up by 1.39 eV, which makes the least direct gap 2.14 eV, as in HSE06. That is also its band gap.", "The transition across r²SCAN's least direct gap is forbidden or nearly so: its Kane energy 2|p|²/m is under 0.01 eV. The first transition at that point whose mean Kane energy is 1 eV or more lies 2.25 eV higher.", "Some polarisation reaches 1 per μm at 2.35 eV, and at 2.48 eV all of them do, a spread of 0.14 eV. By axis, it is first reached at 2.36 eV across c and 2.35 eV along c.", "Up to 9 eV, the mean ε₂, smoothed by 0.1 eV, has peaks of 0.62 at 2.5 eV, 0.98 at 3.4 eV and 6.2 at 5.4 eV.", "The mean index rises by 0.0368 from 656 to 486 nm, for an Abbe number of 38.7, which doesn't count, since the crystal absorbs at or near those wavelengths.", "Sunlight (AM1.5G) offers 11.7 mA/cm² above the band gap of 2.14 eV, of which a film 500 nm thick on a mirror, with no reflection at its front, absorbs 8.7. With only the radiative loss of a perfect absorber with that gap, a film's efficiency would be 14.7%. That is as uncertain as the absorption near the edge.", "The shift exceeds the gap that it corrects, so the strength of the absorption near the edge is uncertain. Where that absorption is strong, the index is uncertain too, even at long wavelengths. In a magnet one shift for all transitions is crude, and those within an ion's own shell, which colour many such crystals, are missing. Its magnetic order, with its orbitals, has less symmetry than the given structure, and so adds to any difference between polarisations. Domains, or warmth, would average that part out.", "The order of its spins splits polarisations that the given structure makes alike, so the spread of the onsets is unsure, and the birefringence may owe something to that order.", "The remaining notes are on the crystal's structure and ground state.", "In its magnetic order, a distortion strains the crystal by up to 0.3% and shifts atoms by up to 0.02 Å, which is averaged out in the structure that is given.", "Without a U, the gap in r²SCAN of a compound with moments on an open d shell can be several times too narrow."]}, "run_times": {"this_property": ["HSE06 single point with band energies (28 atoms, 12 k-points, bands at 7 k-points, spin-polarised): 91 s on 32 vCPUs (Intel Xeon).", "r²SCAN single point with independent-particle optics (28 atoms, 64 k-points, 313 bands, k·p interpolation between the k-points, spin-polarised): 2.5 min on 16 vCPUs (Intel Xeon).", "r²SCAN single point with independent-particle optics (28 atoms, 64 k-points, 1 k-point for the optics, 81 empty bands, spin-polarised): 86 s on 16 vCPUs (Intel Xeon).", "Together these used 1.9 vCPU-hours."]}}